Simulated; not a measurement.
{"formula": "AgIn8Bi2", "space_group": "C2/m", "property": "plasma frequency and Fermi velocity", "method": {"name": "r²SCAN", "program": "The DFT code and BoltzTraP2 26.3.1", "known_error": "In our tests on 28 metals, its plasma frequencies missed the measured ones by 13% in the median and were mostly too high, most of all in the magnets Fe and FeSn, at 1.7 and 2.6 times the measured."}, "notes": ["BoltzTraP2 interpolated the bands from 11845 irreducible k-points. The sums over the Fermi surface are at 300 K, without spin–orbit coupling. The plasma frequency is Drude's, unscreened. All electrons are taken to have one mean free path λ, which isn't calculated. Correlations that make electrons heavier are left out."], "caution": "The crystal's structure or ground state is in some doubt; see the notes after the results.", "structure": {"cell": {"a": 18.318, "b": 4.336, "c": 7.724, "beta": 98.72}, "sites": [["Ag", "2a", 0, 0, 0], ["In", "4i", 0.0825, 0, 0.4804], ["In", "4i", 0.1523, 0, 0.9748], ["In", "4i", 0.3353, 0, 0.7136], ["In", "4i", 0.4786, 0, 0.2344], ["Bi", "4i", 0.2994, 0, 0.279]], "relaxed_in": "r²SCAN", "starting_structure": "a calculated one from the Alexandria database"}, "values": {"plasma_frequency_eV": 5.47, "rms_fermi_velocity_1e5_m_per_s": 8.44, "resistivity_times_mean_free_path_1e-16_ohm_m2": 14.8, "lowest_plasma_frequency_eV": 5.01, "highest_plasma_frequency_eV": 6.05, "resistivity_times_mean_free_path_along_best_axis_1e-16_ohm_m2": 13.0, "resistivity_times_mean_free_path_along_worst_axis_1e-16_ohm_m2": 16.8}, "ground_state": {"method": "r²SCAN", "program": "dft", "energy_above_hull_meV_per_atom": 78, "magnetic_order": "none"}, "notes_on_the_results": {"notes": ["The plasma frequency is 6.05 eV along b, 5.32 at 5° from the normal to the ab plane and 5.01 at 5° from a, with a root mean square of 5.47. On their own k-mesh, these sums have 0.44 states per eV and atom at the Fermi level.", "The resistivity times λ is 13.0 × 10⁻¹⁶ Ω m² along b, 15.2 at 3° from c and 16.8 at 3° from the normal to the bc plane, with a harmonic mean of 14.8.", "The remaining notes are on the crystal's structure and ground state.", "The crystal's relaxation moved far from the starting structure.", "Started from a learned potential's guess instead, DFT relaxes the crystal into another form, with space group C2/m and 28.26 Å³ per atom, which is 10 meV per atom lower, and which the energy above the hull doesn't count."]}, "run_times": {"this_property": ["r²SCAN single point with band energies, 19 runs (11 atoms, 162 k-points): from 11 s (bands at 69 k-points) to 2.6 min (bands at 1,530 k-points) on 16 vCPUs, summing to 16 min.", "BoltzTraP2, band interpolation and Boltzmann transport, 4 runs (11 atoms, 8 bands): from 5 s (69 irreducible k-points) to 23 s (1,530 irreducible k-points) on 4 vCPUs (AMD EPYC), summing to 48 s.", "BoltzTraP2, band interpolation and Boltzmann transport, 2 runs (11 atoms, 8 bands): 35 s (3,946 irreducible k-points) and 6.5 min (11,845 irreducible k-points) on 32 vCPUs.", "Together these used 8.2 vCPU-hours."]}}